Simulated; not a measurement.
{"film": "amorphous In–Zn oxide (In:Zn = 1:3)", "defect": "one added H", "method": "Plane-wave PAW DFT in VASP 6.6.1, with the potentials In_d, Ga_d_GW, Zn, O and H, at 450 eV, in a periodic amorphous cell of about 72 metal atoms, made self-consistent at the one k-point (¼, ¼, ¼). Each run begins with a rough one in PBEsol, which in a charged cell gives a BRMIX warning, as it starts from neutral atoms. Every run is a single point at a structure that r²SCAN relaxed in our DFT code, in a cell that a learned potential had quenched. A defect's structure is a minimum from a search about one site. It needn't be the lowest there, nor its charge the stable one. The cell has one defect for about 100 O, and a uniform background cancels any charge. Its O are matched to the perfect film's by the least movement, which also names any vacant site, and a distance from the defect is from the nearest of that site and its H. r²SCAN and LAK are meta-GGAs, and HSE06 is a screened hybrid. A quadrupole coupling, as NMR sees it, is C_Q = eQV_zz/h, where V_zz is the largest principal value in size of the electric field gradient at the nucleus, with the atoms at rest and no spin. η is that tensor's asymmetry, from 0 to 1, and near 1 the sign of C_Q means little. Q is 2.85783 for ²H, −25.58 for ¹⁷O, 772 for ¹¹⁵In, 107 for ⁷¹Ga and 122 for ⁶⁷Zn, in mb (Pyykkö, Mol. Phys. 116, 1328, 2018), the last good to 8%. The cores are frozen, so their polarisation is left out. The atoms described are any H, any hydroxyl's O, the nearest metal to any H on metal and, where electrons are trapped, the nearby metal or pair of metals whose spheres gain most s electrons in r²SCAN. Beside an H, those must also match the metals that hold the electrons in our DFT code. If that leaves no O or no metal, the most changed one is added, which is that within 4 Å whose 1s level the defect moves most, up or down. In, Ga and Zn count as bonded to O within 2.65, 2.35 and 2.5 Å, and to H within 2.45, 2.2 and 2.25, and H to O within 1.3.", "film's_making": "The film is modelled by 7 cubic, periodic and stoichiometric cells of 153 atoms, with no surface and no hydrogen of their own. A learned potential cooled each from a melt, at 30 K/ps from 1,900 to 700 K, at no pressure. Most compositions were cooled more slowly, but those like this one then tend to crystallise. 3 more of this film's cells were dropped for beginning to crystallise. r²SCAN relaxed the cells to zero pressure, though a cube keeps a shear stress of about 1 GPa, and aged them: it put a vacancy (neutral, and +2) or a proton at each O, or a hydride beside each metal atom, relaxed, undid that and relaxed again, and kept any form that was over 0.04 eV lower with no O–O or metal–metal bond. A wider search can still find lower ones. A sputtered or ALD film isn't made so, and its structure may differ.", "known_errors": "Against PySCF's r²SCAN with all electrons in 11 small molecules, the gradients at In, Ga and Zn were on average 10 to 12% too small with the usual potentials, and 2 to 4% with semicore ones, which free the next s and p shells. With either they were about 4% too small at O, and 3% too large at H. In four cells of amorphous InGaZnO₄, semicore potentials raised In's by 10%, Ga's by 9% and Zn's by 4%. No value here is corrected for that. In five defects' cells with the usual potentials, a cutoff of 600 eV or four k-points moved an element's in r²SCAN by under 1% on average. No larger cell was tried, and no second code has repeated a film.", "lab_check": "Against seven measured couplings of Zn, Ga and O in crystalline oxides and hydroxides, r²SCAN's median miss was 20%, which misses our bar of 15%, LAK's 20% and HSE06's 18%. r²SCAN's were 20 to 26% too small at three Ga, 43% at the one Zn, and up to 17% too large at three O. With semicore potentials, which we tried afterwards, its median miss was 18%. We found none at In or H, or in a film.", "series": "Quadrupole couplings: added H atoms in amorphous In–Zn oxide (In:Zn = 1:3)", "cell": {"name": "cell 3, site 102", "atoms_with_no_defect": "In18 Zn54 O81", "side_Å": 12.39, "film's_density_g/cm³": 6.03}, "charge": "−1", "hydrogen_is": "H on metal", "atoms_within_4_Å_of_the_defect_or_described_below,_by_their_numbers_in_this_cell,_xyz_in_Å": "H 153: 0.00 0.00 0.00; Zn 67: -1.13 0.15 1.27; Zn 40: 1.05 1.40 -0.16; O 89: 0.82 0.56 2.46; In 2: 0.40 0.15 -2.64; O 127: -1.66 2.03 0.64; O 149: 2.65 0.23 -0.48; Zn 37: 1.20 -2.42 -0.50; O 119: 0.30 2.09 -1.85; O 93: -2.49 -1.28 0.61; O 96: 0.11 -1.82 -2.21; Zn 23: 2.45 -0.17 1.48; Zn 54: -1.64 2.09 -1.36; O 102: -1.94 0.45 -2.35; O 145: 1.93 -2.03 1.38; Zn 32: -2.99 -0.77 -1.15; O 76: 1.88 2.84 0.83; Zn 19: -1.65 -3.11 0.58; O 97: -2.21 0.28 2.93; O 91: 0.04 -3.77 0.13; In 7: 0.98 2.62 2.79", "about_this_form": ["This form came from a search for H on metal, which usually isn't the lowest at this charge: in r²SCAN a hydroxyl beside a metal–metal bond is often lower."], "nuclei": [{"nucleus": "²H of atom 153", "is": "an H on metal", "neighbours_(and_how_many_O_each_metal_has)": "Zn at 1.71 Å (4 O), Zn at 1.76 Å (3 O); nearest O at 2.65 and 2.70 Å", "C_Q_MHz": {"r²SCAN": 0.04, "LAK": 0.041, "HSE06": 0.042}, "η": {"r²SCAN": 0.68, "LAK": 0.67, "HSE06": 0.69}}, {"nucleus": "¹⁷O of atom 96", "is": "the most changed O within 4 Å", "neighbours_(and_how_many_O_each_metal_has)": "Zn at 2.03 Å (5 O), In at 2.04 Å (5 O), Zn at 2.05 Å (4 O), Zn at 2.11 Å (4 O)", "from_the_defect_Å": 2.87, "in_the_perfect_film": "Zn at 1.97 Å (4 O), Zn at 1.98 Å (5 O), In at 2.05 Å (6 O), Zn at 2.16 Å (5 O)", "moved_from_there_Å": 0.15, "in_the_perfect_film_in_r²SCAN": {"C_Q_MHz": -2.41, "η": 0.62}, "C_Q_MHz": {"r²SCAN": 2.19, "LAK": 2.05, "HSE06": 2.31}, "η": {"r²SCAN": 0.94, "LAK": 0.96, "HSE06": 1.0}}, {"nucleus": "⁶⁷Zn of atom 67", "is": "the nearest metal to an H on metal", "neighbours": "O at 1.98, 2.06, 2.08 and 2.32 Å; H at 1.71 Å; nearest metal Zn at 2.82 Å", "from_the_defect_Å": 1.71, "in_the_perfect_film": "O at 2.03, 2.06, 2.08, 2.14 and 2.24 Å; nearest metal Zn at 2.80 Å", "moved_from_there_Å": 0.1, "in_the_perfect_film_in_r²SCAN": {"C_Q_MHz": 17.9, "η": 0.59}, "C_Q_MHz": {"r²SCAN": -21.1, "LAK": -21.8, "HSE06": -22.1}, "η": {"r²SCAN": 0.75, "LAK": 0.74, "HSE06": 0.72}}], "other_atoms_within_4_Å": {"columns": "the atom (and its neighbours), its distance from the defect in Å, C_Q in MHz in the perfect film in r²SCAN, the same here in r²SCAN, LAK and HSE06, and η here in r²SCAN", "rows": ["Zn 40 (3 O and 1 H, was 4 O) 1.76 -18.8 19.0 19.3 19.2 0.59", "O 89 (InZn3) 2.65 2.12 1.71 1.66 1.87 0.44", "In 2 (5 O, was 6 O) 2.67 -296 -267 -265 -285 0.52", "O 127 (InZn3) 2.70 -2.32 2.86 2.65 3.03 0.84", "O 149 (Zn4, was InZn4) 2.71 -1.23 3.74 3.56 3.86 0.58", "Zn 37 (4 O, was 5 O) 2.74 -10.8 26.2 26.8 26.6 0.91", "O 119 (InZn3) 2.81 1.53 1.63 1.59 1.71 0.13", "O 93 (Zn4) 2.86 -2.45 -2.21 -2.16 2.26 0.99", "Zn 23 (4 O) 2.87 27.9 -15.6 -15.8 -16.1 0.96", "Zn 54 (4 O) 2.99 -26.5 -18.7 -18.9 -19.5 0.43", "O 102 (In2Zn2) 3.09 2.16 -1.25 -1.17 -1.36 0.89", "O 145 (Zn4) 3.13 -2.16 2.30 2.17 2.39 0.45", "Zn 32 (4 O) 3.29 16.5 -16.3 -16.5 -16.9 0.86", "O 76 (In2Zn2) 3.51 2.25 2.02 1.88 2.09 0.30", "Zn 19 (4 O) 3.57 -25.0 -25.1 -25.3 -26.6 0.89", "O 97 (Zn4) 3.68 3.35 3.24 3.06 3.35 0.64", "O 91 (Zn4) 3.77 1.79 2.17 2.00 2.26 0.28", "In 7 (5 O) 3.95 -196 -176 -174 -186 0.44"]}, "run_times": ["r²SCAN ground state, with core levels and field gradients, in VASP, 2 runs (153 to 154 atoms): 362 to 384 s each on 16 vCPUs (AMD EPYC, Intel Xeon).", "LAK ground state, with core levels and field gradients, in VASP (154 atoms): 417 s on 16 vCPUs (Intel Xeon).", "HSE06 ground state, with core levels and field gradients, in VASP (154 atoms): 2,716 s on 16 vCPUs (AMD EPYC)."]}